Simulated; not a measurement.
{"formula": "MgPdTeO6", "space_group": "P-31c", "property": "dielectric response", "method": {"name": "r²SCAN perturbation theory, at 0 K", "program": "dft", "known_error": "In our tests against measurements, in r²SCAN, electronic permittivities over 5, in transition metals' compounds, were typically 16% too high (12 crystals), and static ones under 20 in those compounds were 13% off (10, mostly measured at room temperature)."}, "notes": ["The indices and the reflectance, at normal incidence, hold well below the gap and above the vibrations, and the polarisability is by Clausius and Mossotti's relation. A single permittivity is a mean over directions, and the single index and the reflectance follow from the mean electronic permittivity. The principal indices are listed lowest first, and the birefringence is their spread.", "Tensors have x along a and y in the plane of a and b, and a Born tensor is that of the atom at its site's listed position, with a row for each direction of the field.", "The listed frequencies are harmonic, at Γ and transverse, with each degenerate set given once. Stability away from Γ wasn't calculated.", "The values leave out spin–orbit coupling.", "The remaining notes are on the crystal's structure and ground state.", "In our tests on compounds of Rh, Ir, Pd, Pt or Au with oxygen or a halogen, the gap in r²SCAN was typically 30 to 50% narrower than HSE06's, which may itself be too wide."], "caution": "Some of these results are doubtful; see the notes after them.", "structure": {"cell": {"a": 5.081, "c": 9.034}, "sites": [["Mg", "2b", 0, 0, 0], ["Pd", "2c", "1/3", "2/3", 0.25], ["Te", "2d", "2/3", "1/3", 0.25], ["O", "12i", 0.0089, 0.3551, 0.6326]], "relaxed_in": "r²SCAN", "starting_structure": "a calculated one from the Alexandria database"}, "values": {"static_permittivity": 10.4, "electronic_permittivity": 5.04, "ionic_permittivity": 5.33, "refractive_index": 2.25, "principal_refractive_indices": [1.889, 2.404, 2.404], "birefringence": 0.515, "reflectance_below_the_gap": 0.147, "electronic_polarisability_Å3_per_formula_unit": 13.8, "static_permittivity_tensor": [[11.6, 0, 0], [0, 11.6, 0], [0, 0, 7.94]], "electronic_permittivity_tensor": [[5.78, 0, 0], [0, 5.78, 0], [0, 0, 3.57]], "born_charges_e": [{"site": "Mg", "mean": 2.61, "tensor": [[2.44, 0.3, 0], [-0.3, 2.44, 0], [0, 0, 2.95]]}, {"site": "Pd", "mean": 2.69, "tensor": [[3.35, 0, 0], [0, 3.35, 0], [0, 0, 1.38]]}, {"site": "Te", "mean": 4.86, "tensor": [[6.03, 0, 0], [0, 6.03, 0], [0, 0, 2.51]]}, {"site": "O", "mean": -1.69, "tensor": [[-2.51, -0.61, 0.29], [-0.07, -1.43, -0.31], [0.32, -0.35, -1.14]]}], "infrared_active_frequencies_cm-1": [191, 224, 241, 252, 259, 280, 327, 355, 533, 571, 580, 612, 626, 679], "permittivity_that_each_adds": [0.36, 0.0, 0.59, 0.08, 0.99, 0.26, 0.7, 0.13, 1.79, 0.0, 0.01, 0.08, 0.23, 0.1], "other_optical_frequencies_cm-1": [82, 127, 187, 289, 299, 313, 330, 378, 384, 402, 536, 562, 562, 582, 591, 610, 667, 682, 682, 698], "highest_polar_longitudinal_frequency_cm-1": 714}, "ground_state": {"method": "r²SCAN", "program": "dft", "energy_above_hull_meV_per_atom": 0, "magnetic_order": "none"}, "notes_on_the_results": {"notes": ["The k-mesh may be coarse for the vibrations. It wasn't refined further, since a small error in their forces would change the static permittivity by under 4%.", "Of the 5.33 that the ions add to the mean permittivity, 1.79 comes from the vibration at 533 cm⁻¹ (kinetic energy 81% O and 17% Pd), 0.99 from that at 259 cm⁻¹ (93% Mg) and 0.70 from that at 327 cm⁻¹ (47% Te, 25% O and 21% Pd). The lowest vibration that adds 0.1 or more is at 191 cm⁻¹ (40% Te, 39% Pd and 15% O), and adds 0.36. The polar vibrations' mean frequency, weighted by what each adds and taken over inverse squares, is 313 cm⁻¹.", "The lowest optical vibration's kinetic energy is 40% Te, 34% Pd and 26% O, and the highest one's 80% O and 10% Pd.", "The structure's symmetry forbids piezoelectricity."]}, "run_times": {"this_property": ["r²SCAN DFPT Γ-point phonons, permittivity and Born charges with their ground state (18 atoms, 75 k-points, further k-points of its own for the field's response): 45 s on 16 vCPUs (AMD EPYC)."]}}